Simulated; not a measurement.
{"formula": "MoRhIr4", "space_group": "Cmmm", "property": "optical response and colour of a metal", "method": {"name": "r²SCAN", "program": "dft", "known_error": "In our tests on 21 metals, its reflectance near 633 nm missed the measured one by 4 percentage points in the median, but by 19 to 28 in copper, TiN and AuAl₂, and in an earlier test by 38 in VN."}, "notes": ["The spectrum is that of independent particles, without local fields or spin–orbit coupling. The free electrons' damping isn't calculated, but taken as 0.1 eV. The transitions between bands are smeared by 0.1 eV, and their lifetimes, which would smooth peaks and dips, are left out.", "A reflectance is a flat surface's at normal incidence, and the colour is that of its mirror reflection in daylight. They and ε are means over polarisations. The film is free-standing and has that mean ε, and the sunlight is AM1.5G. The sphere is far smaller than the wavelength, and a value for a range is a mean over photon energy.", "The lowest plasmon is taken as the first energy at which ε₁ rises through zero with an ε₂ under 2, or under 5 if that zero is sharp."], "structure": {"cell": {"a": 3.849, "b": 11.508, "c": 3.869}, "sites": [["Mo", "2a", 0, 0, 0], ["Rh", "2c", 0.5, 0, 0.5], ["Ir", "4i", 0, 0.3398, 0], ["Ir", "4j", 0, 0.1671, 0.5]], "relaxed_in": "r²SCAN", "starting_structure": "a calculated one from the Alexandria database"}, "values": {"unscreened_plasma_energy_of_free_electrons_eV": 6.08, "least_unscreened_plasma_energy_over_polarisations_eV": 4.86, "polarisation_of_plasmon_and_onset": "along c", "lowest_plasmon_eV": null, "interband_onset_eV": null, "reflectance_percent": {"450 nm": 70, "550 nm": 71, "633 nm": 72, "650 nm": 73}, "permittivity_at_633_nm": {"ε1": -17, "ε2": 47}, "interband_ε2": {"0.5 eV": 132, "0.75 eV": 112, "1 eV": 77, "1.25 eV": 68, "1.5 eV": 61, "2 eV": 45, "3 eV": 27, "5 eV": 8.5}, "plasmonic_quality_−ε1/ε2_at_633_nm": 0.35, "colour_CIELAB": {"L*": 88, "a*": 0, "b*": 1, "C*": 1}, "sunlight_absorbed_by_an_opaque_piece_percent": 26, "daylight_through_a_10_nm_film_percent": 8, "width_of_hyperbolic_range_eV": 0.0, "absorption_of_a_small_sphere_in_water_um2_per_um3": {"400 to 700 nm": 6.7, "700 to 1350 nm": 2.1}, "mean_interband_ε2_from_800_to_2500_nm": 87}, "ground_state": {"method": "r²SCAN", "program": "dft", "energy_above_hull_meV_per_atom": 41, "magnetic_order": "none"}, "notes_on_the_results": {"notes": ["The free electrons' plasma energy is 6.08 eV (5.9 along a, 4.9 along b and 7.2 along c). The plasmon is given for light polarised along c, where the crystal conducts best. That polarisation's ε₁ first rises through zero at 9.89 eV, but with an ε₂ of 3.3 that is too damped to count as a plasmon. With such a loss a zero counts only if its width is under a fifth of its energy, and this one's width is 4.33 eV. That polarisation has no plasmon up to 24 eV.", "For light polarised along c, the ε₂ of the transitions between bands is already over 1 at 0.3 eV, the lowest energy that is looked at, so no onset is given.", "At 633 nm, depending on the polarisation, it reflects 72% along a, 74% along b and 72% along c, a contrast of 2 points.", "The absorption of a small sphere of it in water has no strong, clear peak between 0.5 and 5 eV, but rises to 40 μm² per μm³ by 5 eV. The sphere's plasmon needs ε₁ near −3.5 and a small ε₂.", "From 1.21 eV to 1.32 eV, ε₁ is negative for one polarisation and positive for another. But to count as hyperbolic it has to be larger in size than ε₂ in both, and no such range is 0.05 eV wide. Within that stretch it comes nearest at 1.28 eV, where ε is 1.8 + 74i along a, −15 + 76i along b and −27 + 57i along c."]}, "run_times": {"this_property": ["r²SCAN single point with independent-particle optics (6 atoms, 672 k-points, 336-point k-mesh for the optics, 110 bands, k·p interpolation between the k-points): 49 s on 4 vCPUs (AMD EPYC)."]}}